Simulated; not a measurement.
{"what": "Decomposition of CH2CHNCCH2 in the gas", "formula": "C4H5N", "about": "The first step by which one uncharged molecule falls into two, in the gas, which competes with atomic layer deposition. Routes of several steps, chains of radicals, reactions between molecules and those on surfaces weren't searched, and any of them can be far faster. The molecule is a precursor, a co-reactant or a possible by-product of a cycle that deposits a conductor, and may never have been made. Formulas show which atoms are joined, and no multiple bonds.", "method": {"program": "The DFT code, in Gaussian basis sets, with all electrons and scalar relativity (X2C), but for the values that are marked as in plane waves.", "search": "The learned potential OrbMol-v2 searched each species' shapes, conformers and spins. It also ranked the breaking of every bond outside a ring, and the usual eliminations, in which an atom or group moves through a ring of up to six to another that then leaves. It sought the saddles of up to six with low products. DFT followed the loss of each ligand from a metal, and what the potential found likeliest of the rest. Retro-ene steps, those that break two bonds of a ring, and most within one alkyl group weren't searched.", "structures": "The lowest few forms of each low spin, and the saddles, were relaxed in PBE0-D3(BJ), which also gave the harmonic vibrations. That used x2c-TZVPPall on C and H, and the energies' basis on other atoms.", "energies": "Single points on those structures, each with a search for lower electronic states, in x2c-TZVPPall (quadruple zeta from K on) with added diffuse functions, and with no counterpoise correction. Open shells are unrestricted, and so is a singlet where that lowers it. Each species has the spin that is lowest in ωB97M-V, which is the main method, and a saddle has the molecule's. ωB97M(2) is a double hybrid, which can fail badly for a partly filled d shell.", "CCSD(T)": "On restricted Hartree–Fock orbitals, in x2c-TZVPPall, plus MP2's change on going to x2c-QZVPPall with added diffuse functions. Hf to Hg instead have cc-pwCVTZ-PP and cc-pwCVQZ-PP, with core potentials. The valence is correlated, with any shells just under it. It isn't extrapolated to a complete basis.", "plane_waves": "Four functionals that are used on metals' surfaces are shown for comparison, and enter no rate. They are PAW single points on the same structures and spins, with 10 Å or more between periodic images, and cutoffs centred on 510 or 570 eV. RPBE has no dispersion, and optB88-vdW is close kin to rev-vdW-DF2, so their agreement shows little.", "thermal_terms": "An ideal gas of rigid rotors with unscaled harmonic vibrations, in one conformer. The entropy of modes under about 100 cm⁻¹ is damped by Grimme's formula. All the methods share these terms, and the spin–orbit shift.", "charges_and_bond_orders": "Intrinsic charges come from the DFT code's own form of intrinsic atomic orbitals, and bond orders are Wiberg–Mayer indices in similar orbitals.", "rates": "A channel with a saddle has transition-state theory's rate, with no tunnelling. One without is a rough ceiling, as no path was calculated: the equilibrium constant, times the rate at which its products would rejoin at every collision of hard spheres 5 Å across. That ceiling and kT/h cap every channel. A barrier to rejoining, a change of spin or the need to line up can make the real rate lower by powers of ten. Each is then slowed to 100 Pa of N2 by Lindemann and Hinshelwood's formula, with strong collisions and harmonic states. They're forward rates alone, and an error of 10 kJ/mol changes one 8-fold at 300 °C. The shared entropies' error can be tenfold too, and isn't in the spread."}, "check_against_measurements": "On 36 measured main-group bond enthalpies (nearly all to H, halogens or alkyls, and none of them to Ga or In), ωB97M-V is off by a mean of 10 kJ/mol (3.1%), and passes the marks that were set beforehand. A check on 9 measured activation energies (of β-hydride elimination from alkyls of B, Al and Ga, and of the decay of SiH4, Si2H6 and GeH4) missed its marks, as only 5 gave a saddle in PBE0. With ωB97M-V added for such saddles, 9 of the same cases give one, and ωB97M-V is off by a mean of 10 kJ/mol (6.3%), and most on Si2H6, whose saddle lies under its products. Its changes between like molecules are 83% off, and too few are clear for a verdict. Those had too few cases like this molecule's fastest channel to check it. Against 5 measured rates of silanes' and aluminium alkyls' eliminations at high pressure, the rates were off by a mean factor of 18.1 in ωB97M-V, 19.8 in PBE0-D3(BJ) and 86.0 in r²SCAN-D4. As free-energy barriers, in ωB97M-V, 8 differences between them of over 0.2 eV (0.68 on average) were 29% off, and 100% had the right sign. So ωB97M-V missed our pass mark (tenfold, with differences under 50% off and 85% right in sign). No transition metal's rate was checked, nor the slowing at low pressure.", "searched": {"starts_of_the_molecule": 32, "channels_ranked_by_the_learned_potential": 8, "saddles_sought": 1, "saddles_that_it_found": 1}, "doubts": ["A molecule with a ring or a multiple bond often falls apart fastest by a shift of hydrogen, a retro-ene step or its ring's opening, which the total lacks."], "channels": [{"reaction": "CH2CHNCCH2 → CH2CN + CH2CH", "how": "a covalent bond breaks", "products_less_the_molecule": {"enthalpy_at_298_K_kJ_per_mol": {"ωB97M-V": 286.6, "PBE0-D3(BJ)": 290.0, "r²SCAN-D4": 266.7, "ωB97M(2)": 283.8, "CCSD(T)": 273.5}, "agreement": "They agree on its sign, and span 23 kJ/mol, or 8% of ωB97M-V's.", "the_same_in_plane_waves": {"rev-vdW-DF2": 296.2, "r²SCAN+rVV10": 268.2, "optB88-vdW": 285.5, "RPBE": 260.7}, "PBE0-D3(BJ)_entropy_at_298_K_and_1_bar_J_per_mol_K": 177}, "ceiling_on_the_forward_rate_at_300_°C": {"log10_per_s_in_100_Pa_of_N2": {"ωB97M-V": -7.5, "PBE0-D3(BJ)": -7.7, "r²SCAN-D4": -6.0, "ωB97M(2)": -7.2, "CCSD(T)": -6.5}, "in_ωB97M-V": {"at_high_pressure": {"log10_per_s": -6.8, "Arrhenius_energy_kJ_per_mol": 286, "log10_of_the_prefactor_per_s": 19.3}, "log10_of_the_share_of_10_Pa_of_this_reactant_that_this_step_alone_would_split_at_equilibrium": -6.4}}}, {"reaction": "CH2CHNCCH2 → CH2CNH + C2H2", "how": "H moves from C to N through a ring of 4 atoms, and the bond between that N and C breaks", "products_less_the_molecule": {"enthalpy_at_298_K_kJ_per_mol": {"ωB97M-V": 141.0, "PBE0-D3(BJ)": 168.2, "r²SCAN-D4": 159.8, "ωB97M(2)": 139.0, "CCSD(T)": 136.2}, "agreement": "They agree on its sign, and span 32 kJ/mol, or 23% of ωB97M-V's.", "the_same_in_plane_waves": {"rev-vdW-DF2": 157.1, "r²SCAN+rVV10": 162.0, "optB88-vdW": 153.3, "RPBE": 137.1}, "PBE0-D3(BJ)_entropy_at_298_K_and_1_bar_J_per_mol_K": 145}, "saddle": {"notes": "It's the lowest of 64 tries with the learned potential, refined in PBE0-D3(BJ). It was followed downhill to both sides in PBE0-D3(BJ).", "over_the_molecule": {"enthalpy_at_298_K_kJ_per_mol": {"ωB97M-V": 365.0, "PBE0-D3(BJ)": 358.9, "r²SCAN-D4": 334.4, "ωB97M(2)": 364.5, "CCSD(T)": 353.6}, "agreement": "They agree on its sign, and span 31 kJ/mol, or 8% of ωB97M-V's.", "the_same_in_plane_waves": {"rev-vdW-DF2": 318.5, "r²SCAN+rVV10": 335.3, "optB88-vdW": 317.9, "RPBE": 313.9}, "PBE0-D3(BJ)_entropy_at_298_K_and_1_bar_J_per_mol_K": 23}, "in_PBE0-D3(BJ)": {"imaginary_wavenumber_cm⁻¹": 1540, "breaking": [{"bond": "C–H", "length_Å": 1.288, "PBE0_order": 0.47}, {"bond": "C–N", "length_Å": 2.234, "PBE0_order": 0.34}], "forming": [{"bond": "N–H", "length_Å": 1.428, "PBE0_order": 0.33}], "atoms_Å": "C 0.000 0.000 0.000; H -0.846 -0.641 0.201; H 0.379 0.638 0.785; C 0.557 0.011 -1.199; N 1.073 0.010 -2.286; C 3.166 0.146 -3.053; H 3.580 -0.725 -2.593; C 2.766 1.175 -3.638; H 3.138 1.963 -4.270; H 1.572 0.996 -3.190"}}, "forward_rate_at_300_°C": {"log10_per_s_in_100_Pa_of_N2": {"ωB97M-V": -19.0, "PBE0-D3(BJ)": -18.4, "r²SCAN-D4": -16.2, "ωB97M(2)": -18.9, "CCSD(T)": -18.0}, "in_ωB97M-V": {"at_high_pressure": {"log10_per_s": -19.0, "Arrhenius_energy_kJ_per_mol": 371, "log10_of_the_prefactor_per_s": 14.8}, "log10_of_the_share_of_10_Pa_of_this_reactant_that_this_step_alone_would_split_at_equilibrium": -0.6}}}], "these_channels_together": {"conditions": "10 Pa of the vapour in 100 Pa of N2. In ωB97M-V at 300 °C the fastest is CH2CHNCCH2 → CH2CN + CH2CH, which has only a ceiling. It's for single molecules, with no oligomer counted.", "fastest_of_them_at_300_°C": "the same in every method", "log10_of_the_ceiling_on_the_forward_rate_per_s": {"100 °C": {"ωB97M-V": -20.9, "PBE0-D3(BJ)": -21.4, "r²SCAN-D4": -18.3, "ωB97M(2)": -20.5, "CCSD(T)": -19.2}, "200 °C": {"ωB97M-V": -12.7, "PBE0-D3(BJ)": -13.0, "r²SCAN-D4": -10.7, "ωB97M(2)": -12.4, "CCSD(T)": -11.4}, "300 °C": {"ωB97M-V": -7.5, "PBE0-D3(BJ)": -7.7, "r²SCAN-D4": -6.0, "ωB97M(2)": -7.2, "CCSD(T)": -6.5}, "400 °C": {"ωB97M-V": -4.0, "PBE0-D3(BJ)": -4.2, "r²SCAN-D4": -2.9, "ωB97M(2)": -3.8, "CCSD(T)": -3.2}}, "spread_across_methods_in_powers_of_ten": {"100 °C": 3.1, "200 °C": 2.2, "300 °C": 1.7, "400 °C": 1.3}, "°C_at_which_the_ceiling_on_the_forward_rate_reaches_0.01_per_s": {"ωB97M-V": 480, "PBE0-D3(BJ)": 485, "r²SCAN-D4": 435, "ωB97M(2)": 470, "CCSD(T)": 450}, "°C_at_which_CH2CHNCCH2 → CH2CN + CH2CH_alone_would_split_1%_of_10_Pa_of_its_reactant_at_equilibrium": {"ωB97M-V": 585, "PBE0-D3(BJ)": 595, "r²SCAN-D4": 530, "ωB97M(2)": 580, "CCSD(T)": 550}}, "species": [{"species": "CH2CHNCCH2", "spin_in_ωB97M-V": "singlet", "in_PBE0-D3(BJ)": {"bond_lengths_Å": {"C–H": [1.08, 1.09], "C–C": [1.3, 1.33], "C–N": [1.22, 1.4]}, "dipole_moment_D": 1.12, "highest_filled_level_eV": -6.89, "orbital_gap_eV": 5.84, "zero_point_energy_kJ_per_mol": 203.4, "entropy_at_298_K_J_per_mol_K": 305, "atoms_Å": "C 0.000 0.000 0.000; H 0.201 -0.515 0.930; H -0.620 0.886 0.009; C 0.500 -0.443 -1.120; N 0.895 -0.905 -2.176; C 2.121 -0.573 -2.763; H 2.747 0.142 -2.233; C 2.495 -1.111 -3.916; H 1.858 -1.820 -4.428; H 3.445 -0.848 -4.362"}}, {"species": "CH2CN", "spin_in_ωB97M-V": "doublet", "in_PBE0-D3(BJ)": {"bond_lengths_Å": {"C–H": [1.08], "C–C": [1.38], "C–N": [1.17]}, "atoms_Å": "C 0.000 0.000 0.000; H 0.649 0.857 0.109; H -0.564 -0.137 -0.911; C -0.109 -0.915 1.022; N -0.201 -1.690 1.887"}}, {"species": "CH2CH", "spin_in_ωB97M-V": "doublet", "in_PBE0-D3(BJ)": {"bond_lengths_Å": {"C–H": [1.08, 1.09], "C–C": [1.3]}, "atoms_Å": "C 0.000 0.000 0.000; H -0.295 -0.406 0.955; C 0.693 -0.365 -1.039; H 0.829 0.285 -1.900; H 1.172 -1.344 -1.094"}}, {"species": "CH2CNH", "spin_in_ωB97M-V": "singlet", "in_PBE0-D3(BJ)": {"bond_lengths_Å": {"C–H": [1.08], "C–C": [1.3], "C–N": [1.22], "N–H": [1.02]}, "atoms_Å": "C 0.000 0.000 0.000; H 0.925 0.559 -0.013; H -0.065 -0.912 0.576; C -1.037 0.432 -0.663; N -1.966 0.773 -1.373; H -2.647 1.400 -0.952"}}, {"species": "C2H2", "spin_in_ωB97M-V": "singlet", "in_PBE0-D3(BJ)": {"bond_lengths_Å": {"C–H": [1.06], "C–C": [1.2]}, "atoms_Å": "C 0.000 0.000 0.000; H 0.705 0.551 0.575; C -0.793 -0.620 -0.647; H -1.498 -1.171 -1.223"}}], "relaxed_again_in_plane_waves": {"method": "From the same search, relaxed in rev-vdW-DF2 with the spin held, and with vibrations by finite differences. Its entropy is harmonic, at 1 bar, with softer modes raised to 50 cm⁻¹.", "species": [{"species": "CH2CHNCCH2", "in_rev-vdW-DF2": {"spin": "singlet", "entropy_at_298_K_J_per_mol_K": 309, "wavenumbers_cm⁻¹_(imaginary_as_negative)": "93 163 346 439 489 578 668 731 854 900 948 960 1097 1216 1289 1375 1406 1629 2050 3021 3066 3074 3146 3168"}}]}, "run_times": ["search over shapes, conformers and spins, with the learned potential OrbMol-v2, 5 runs (4 to 10 atoms): 12 to 28 s each on 4 vCPUs (AMD EPYC, Intel Xeon).", "rev-vdW-DF2 relaxations and vibrations in plane waves, in the DFT code (10 atoms): 1,759 s on 8 vCPUs (Intel Xeon).", "single points in four functionals in plane waves, in the DFT code, 7 runs (4 to 10 atoms): 70 to 559 s each on 8 vCPUs (AMD EPYC, Intel Xeon).", "PBE0-D3(BJ) relaxations and vibrations, in the DFT code, 5 runs (4 to 10 atoms): 17 to 161 s each on 4 vCPUs (AMD EPYC, Intel Xeon).", "single points in four functionals, with PBE0's charges and bond orders, in the DFT code, 6 runs (4 to 10 atoms): 10 to 159 s each on 4 vCPUs (AMD EPYC, Intel Xeon).", "survey of the ways to fall apart, with the learned potential OrbMol-v2 (10 atoms): 37 s on 4 vCPUs (Intel Xeon).", "CCSD(T) in a triple-zeta basis, and MP2 in a quadruple-zeta one, in the DFT code, 2 runs (10 atoms): 50 to 91 s each on 8 vCPUs (Intel Xeon).", "CCSD(T) in a triple-zeta basis, and MP2 in a quadruple-zeta one, in the DFT code, 4 runs (4 to 6 atoms): 6 to 13 s each on 4 vCPUs (AMD EPYC).", "search for a saddle point, with the learned potential OrbMol-v2 (10 atoms): 270 s on 4 vCPUs (Intel Xeon).", "PBE0-D3(BJ) saddle search and vibrations, in the DFT code (10 atoms): 362 s on 4 vCPUs (Intel Xeon)."]}